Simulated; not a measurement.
{"step": "W(CH3)6* → W(CH2)(CH3)5* + H*", "face": "tetragonal WSi₂(112)", "about": "Part of a network of reactions for the thermal atomic layer deposition of WSi2 on itself. The slab was cut from the crystal at rev-vdW-DF2's lattice (a = 3.226, c = 7.858 Å), and is 8.4 Å thick, with its lowest 57% of atoms held and Si outermost. In rev-vdW-DF2 it had the lowest surface energy of 19 endings of 9 low-index faces that aren't polar, each in its smallest cell, at chemical potentials midway between those of the film's equilibria with its two neighbouring solids. In rev-vdW-DF2's tests of this slab with Cl, CO and an adatom, a finer k-mesh than the energies' moved an energy of adsorption by up to 0.005 eV (0.3%), a wider cell (where the site was the same) by 0.04 eV (2.4%), and more held layers by 0.09 eV (5.5%), where the percentages are of those energies' mean size. Its outer atoms shift off their symmetric places, in patterns that lie within 0.02 eV a cell of one another. The film is taken to be this form of the crystal, though it may grow in another, or be amorphous.", "method": "Plane-wave PAW DFT in our DFT code. rev-vdW-DF2 made the structures and vibrations, from starts that learned potentials proposed, and r²SCAN+rVV10, optB88-vdW and RPBE are single points on those structures. optB88-vdW is close kin to rev-vdW-DF2, so their agreement shows little, and RPBE has no dispersion, so it binds large fragments too weakly. A star marks what is adsorbed. Each fragment is alone in its cell on a clean face, where a film that grows is crowded and rough. Energies are electronic, with no zero-point energy unless they say so. The slab is W24Si60, with its lowest 48 atoms held, in a cell of 1.24 nm² by 27.5 Å, with a dipole correction. Its k-mesh is 2×2 shifted for structures and 3×3 for energies, which are extrapolated from a Gaussian smearing of 0.2 eV. Each energy had a search for lower electronic states. rev-vdW-DF2's also tested for a magnet, and the other methods have spin only where it found one. Wavenumbers are with the slab held still, so by the reduced mass the stretch of a bond to one of its atoms is too low, by up to about half where that atom is much the lighter. Reactants and products are each at their lowest found, and apart, from runs that aren't among those timed here. For a metal complex that any cycle doses, a whole silane, H2, O2, O3 and N2O, that is only among the forms in which it lands from the gas. Free molecules and solids were relaxed in rev-vdW-DF2 too, in cells and meshes of their own, and each method has one cutoff for them and the slab. Atoms count as bonded within 1.22 times the sum of their covalent radii plus 0.1 Å, and hollows of different stacking aren't told apart.", "search": "The learned potential PET-MAD began 18 scans and 40 guesses with the bonds half made, and refined the lowest, which it also tried at 24 other places. Another learned potential climbed from 32 copies of the lowest tops. DFT tried 2 of the lowest paths, and a lower one may exist. Moves between sites and conformers are taken to be faster than the step. One calculator jumped between all these structures, which is the likely cause of any warning on its trajectory's energy.", "known_errors": ["Against 15 barriers of small molecules on Ru, Rh, Ir and NiAl, derived from measurements (three are those of functionals that match molecular beams, one of them RPBE), the mean absolute error was 0.41 eV (46% of the mean size) in rev-vdW-DF2, 0.50 (55%) in r²SCAN+rVV10, 0.35 (39%) in optB88-vdW and 0.16 (18%) in RPBE. On average rev-vdW-DF2 put the 7 from the gas 0.56 eV (77%) too low, the 5 splittings on the surface 0.29 eV (31%) too low and the 3 recombinations 0.28 eV (22%) too high. In rev-vdW-DF2, 29 differences between them of over 0.2 eV (0.87 on average) were 58% off, and 86% had the right sign. So rev-vdW-DF2 missed our pass mark (0.2 eV and 25%, with differences under 50% off and 85% right in sign). RPBE met it. Trends between faces are barely tested. No measured case had a halogen, a precursor or a large ligand, or was on Mo or a silicide.", "In all 26 whole reactions that were checked against tabulated enthalpies (of metal halides, carbonyls and RuO₄), all four methods put the way from the gaseous precursor to the film too far uphill, by a mean 1.6 to 1.9 eV a molecule (47% to 57% of the mean size). Their spread doesn't show this error, and how it's shared among the steps is unknown.", "A random 162 steps were searched again on PET-MAD alone, about three times as hard and from another seed. In rev-vdW-DF2 its top was over 0.1 eV lower (about 14% of a typical barrier) in 24, and that much higher in 11. Only 10 of the lower ones were converged saddles that lead to the products, and those were at most 0.5 eV lower.", "As a test of the program alone, VASP made r²SCAN+rVV10 single points on the same structures for 1099 steps of smaller fragments without spin. Its barriers differed from our DFT code's by a mean 0.004 eV (0.6% of their mean size), and by at most 0.03."], "outcome": "On the lowest proposed path DFT couldn't converge this step's saddle, so the barrier is only an estimate, which may be too high or too low. The top is no stationary point: DFT relaxed it with its reacting coordinates held where PET-MAD's path was highest, and with springs on any other bond within the adsorbate that was about to part. ", "reaction_energy_eV": {"rev-vdW-DF2": -1.09, "r²SCAN+rVV10": -1.27, "optB88-vdW": -1.08, "RPBE": -0.9, "range": "0.37 eV, 34% of their mean size (0.19 eV without RPBE)", "signs": "agree"}, "in_rev-vdW-DF2": {"apart": {"W(CH3)6*": "no bond to the slab", "W(CH2)(CH3)5*": "C to 1 Si", "H*": "H to 1 Si"}, "at_the_top": {"bonds_to_the_slab_Å": {"C2–Si(s)": [1.87]}, "own_bonds_Å": {"W1–C2": 2.27, "W1–H4": 1.74, "W1–C6": 2.23, "W1–C10": 2.18, "W1–C14": 2.17, "W1–C18": 2.17, "W1–C22": 2.13}, "bader_charge_e": -1.16, "bader_charges_e": {"W1": 1.96, "C2": -0.95, "C6": -0.29, "C10": -0.37, "C14": -0.35, "C18": -0.32, "C22": -0.34}, "work_function_eV": {"clean": 4.63, "with_it": 4.98}, "largest_move_of_a_slab_atom_Å": 0.17, "wavenumbers_cm-1": "7 34 44 53 85 104 131 142 191 195 212 221 239 260 273 289 308 331 351 397 429 435 456 467 508 528 540 571 593 603 612 637 646 653 712 728 730 735 773 894 931 1064 1147 1151 1158 1178 1307 1319 1357 1359 1367 1376 1381 1387 1397 1403 1418 1556 2596 2857 2858 2876 2880 2902 2913 2914 2938 2940 2962 2972 2972 2975 2985 3005 3025"}}, "notes": ["W(CH3)6* is taken as it lands from the gas, with no full bond from its W to the slab. A form with one may be much lower, and may be the one in which it lands on another face.", "In RPBE the reactant lies above the free molecule at this structure, so that method's rates here mean little."], "run_times": ["a search for a fragment's poses with the learned potential PET-MAD (109 atoms): 964 s on 16 vCPUs (AMD EPYC).", "a search for a step's saddles with the learned potential PET-MAD (109 atoms): 3,078 s on 16 vCPUs (AMD EPYC).", "rev-vdW-DF2 search for a saddle and its ends in our DFT code, with the learned potential PET-MAD choosing the steps, 2 runs (109 atoms): 965 to 6,746 s each on 16 vCPUs (AMD EPYC).", "rev-vdW-DF2 relaxation of a slab in our DFT code (84 atoms): 26 s on 16 vCPUs (AMD EPYC).", "rev-vdW-DF2 single point on a slab in our DFT code, with a search for lower electronic states, 3 runs (84 to 109 atoms): 15 to 365 s each on 16 vCPUs (AMD EPYC).", "r²SCAN+rVV10 single point on a slab in our DFT code, with a search for lower electronic states, 2 runs (84 to 109 atoms): 90 to 204 s each on 16 vCPUs (AMD EPYC).", "optB88-vdW single point on a slab in our DFT code, with a search for lower electronic states, 2 runs (84 to 109 atoms): 30 to 78 s each on 16 vCPUs (AMD EPYC).", "RPBE single point on a slab in our DFT code, with a search for lower electronic states, 2 runs (84 to 109 atoms): 39 to 59 s each on 16 vCPUs (AMD EPYC, Intel Xeon).", "searches for saddles and their ends with a learned potential, and not DFT (109 atoms): 31 s on one shared H100.", "rev-vdW-DF2 force constants of an adsorbate by finite differences in our DFT code, 5 runs (109 atoms): 486 to 848 s each on 16 vCPUs (AMD EPYC)."]}